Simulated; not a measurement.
{"formula": "Li4NbO4", "space_group": "I4/m", "property": "orbital make-up of the electronic states", "method": {"name": "r²SCAN, with Löwdin's projections of the states", "program": "our DFT code", "known_error": "In our tests on 61 crystals, our DFT code and VASP agreed within 0.05 eV on a centre and 1 point on a share nine times in ten, but another choice of orbitals often changes a share by 10 to 60% of itself, and typically moves a centre by 0.1 eV, or by 0.3 for an early metal's d and 0.7 for a metal's p."}, "notes": ["Our DFT code projects the states on free atoms' orbitals, made orthogonal by Löwdin's method, and our own script averages over energy, so counts and shares are approximate.", "A shell's centre is the mean energy of the middle 80% of its filled states, over all its element's atoms, and its marks are the means around their 10% and 90% points. Its count includes its share of the bonds, so a formally empty shell has one too.", "What a shell has below the lowest energy that is counted, as in the 2s bands of N, O and F, is left out, so its count can be short.", "Energies are from the Fermi level, and states are counted down to −12 eV. A shell may have gaps between its marks, so its centre is a mean and needn't be a level. Weight in a distant band can pull a mark far out, and the centre too.", "Densities of states are of both spins, and are converged to about 5%, except beside narrow peaks and in dips. Those at the Fermi level are averaged over about 0.1 eV, so beside a steep edge they take in its tail.", "The rest of the states lies in shells that aren't named, such as most elements' outer s, or in no orbital, as between the atoms. Most metals' empty p shells aren't projected on, so their neighbours' counts and shares take in part of that weight."], "structure": {"cell": {"a": 7.634, "c": 3.266}, "sites": [["Li", "8h", 0.1573, 0.3345, 0], ["Nb", "2a", 0, 0, 0], ["O", "8h", 0.0797, 0.7587, 0]], "relaxed_in": "r²SCAN", "starting_structure": "a calculated one from the Alexandria database"}, "values": {"filled_shells": {"Nb 4d": {"electrons_per_atom": 2.9, "centre_eV": -4.21, "lower_mark_eV": -5.5, "upper_mark_eV": -1.4}, "O 2p": {"electrons_per_atom": 5.1, "centre_eV": -3.54, "lower_mark_eV": -5.2, "upper_mark_eV": -2.3}}, "states_at_the_fermi_level_per_eV_per_atom": 0.03, "mean_states_per_eV_per_atom_in_ranges_from_the_fermi_level": {"−1.5 to 0 eV": 0.037, "−0.3 to 0 eV": 0.03, "0 to 0.3 eV": 0.03, "0 to 1.5 eV": 0.027}, "shares_at_the_fermi_level_percent": {"Nb 4d": 58, "O 2p": 15, "the rest": 26}, "states_at_the_fermi_level_per_eV_per_atom_of_its_element": {"Nb 4d": 0.16, "O 2p": 0.01}}, "ground_state": {"method": "r²SCAN", "program": "our DFT code", "energy_above_hull_meV_per_atom": 106, "magnetic_order": "none"}, "notes_on_the_results": {"notes": ["Within 1.5 eV of the Fermi level the density of states, per eV and atom and averaged over about 0.1 eV, is highest (0.05) at the lower end of that range. Within 1.5 eV of the Fermi level it is lowest (0.025) at +1.45 eV."]}, "run_times": {"this_property": ["Our DFT code, r²SCAN single point with density of states (9 atoms, 12×12×12 k-mesh, 22×22×22 k-mesh for the density of states): 25 s on 16 vCPUs (AMD EPYC)."]}}